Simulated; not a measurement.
{"formula": "Hf4SiC2Sb", "space_group": "P-6m2", "property": "plasma frequency and Fermi velocity", "method": {"name": "r²SCAN", "program": "The DFT code and BoltzTraP2 26.3.1", "known_error": "In our tests on 28 metals, its plasma frequencies missed the measured ones by 13% in the median and were mostly too high, most of all in the magnets Fe and FeSn, at 1.7 and 2.6 times the measured."}, "notes": ["BoltzTraP2 interpolated the bands from 300 irreducible k-points. The sums over the Fermi surface are at 300 K, without spin–orbit coupling. The plasma frequency is Drude's, unscreened. All electrons are taken to have one mean free path λ, which isn't calculated. Correlations that make electrons heavier are left out."], "structure": {"cell": {"a": 3.337, "c": 13.559}, "sites": [["Hf", "2g", 0, 0, 0.3326], ["Hf", "2h", "1/3", "2/3", 0.1497], ["Si", "1a", 0, 0, 0], ["C", "2i", "2/3", "1/3", 0.2423], ["Sb", "1d", "1/3", "2/3", 0.5]], "relaxed_in": "r²SCAN", "starting_structure": "a calculated one from the Open Quantum Materials Database"}, "values": {"plasma_frequency_eV": 4.9, "rms_fermi_velocity_1e5_m_per_s": 5.95, "resistivity_times_mean_free_path_1e-16_ohm_m2": 12.6, "lowest_plasma_frequency_eV": 3.55, "highest_plasma_frequency_eV": 5.45, "resistivity_times_mean_free_path_along_best_axis_1e-16_ohm_m2": 10.6, "resistivity_times_mean_free_path_along_worst_axis_1e-16_ohm_m2": 20.6}, "ground_state": {"method": "r²SCAN", "program": "dft", "energy_above_hull_meV_per_atom": 92, "magnetic_order": "none"}, "notes_on_the_results": {"notes": ["The plasma frequency is 5.45 eV in the ab plane and 3.55 along c, with a root mean square of 4.90. On their own k-mesh, these sums have 0.42 states per eV and atom at the Fermi level.", "The resistivity times λ is 10.6 × 10⁻¹⁶ Ω m² in the ab plane and 20.6 along c, with a harmonic mean of 12.6."]}, "run_times": {"this_property": ["r²SCAN single point with band energies, 2 runs (8 atoms, 432 k-points): 24 s (bands at 72 k-points) and 25 s (bands at 132 k-points) on 4 vCPUs (Intel Xeon).", "r²SCAN single point with band energies, 3 runs (8 atoms, 432 k-points): from 13 s to 51 s (both of those: bands at 320 k-points) on 16 vCPUs, summing to 84 s.", "BoltzTraP2, band interpolation and Boltzmann transport, 3 runs (8 atoms, 7 bands): from 6 s (132 irreducible k-points) to 8 s (300 irreducible k-points) on 4 vCPUs (Intel Xeon), summing to 21 s.", "Together these used 27 vCPU-minutes."]}}